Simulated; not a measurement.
{"formula": "I2Cl", "space_group": "C2", "property": "band gap", "method": {"name": "HSE06, without phonons or spin–orbit coupling, but for the values that name the coupling", "program": "dft", "known_error": "In our tests on 150 semiconductors to which it gave 1 to 4 eV, HSE06 missed the measured gap by 0.3 eV on average, and was up to about 1 eV too narrow in ionic ones."}, "notes": ["HSE06's band edges were sought on its k-mesh, at points where the ground state's bands lie at or near their edges, and where its own levels pointed to a narrower gap. So a place that symmetry doesn't fix is usually taken from those bands, and is only rough.", "The change that spin–orbit coupling makes to the gap is from HSE06 made self-consistent with it.", "In our tests on 16 gaps under 4 eV, HSE06 with the coupling was 0.2 eV narrower than measured on average, and it can be 1 eV narrower in an ionic crystal.", "Coordinates of k are in the reciprocal axes of the conventional cell."], "caution": "The crystal's structure or ground state is in some doubt; see the notes after the results.", "structure": {"cell": {"a": 6.967, "b": 5.37, "c": 12.257, "beta": 102.66}, "sites": [["I", "2a", 0, 0, 0], ["I", "2b", 0, 0.3143, 0.5], ["I", "4c", 0.0743, 0.6469, 0.1782], ["Cl", "4c", 0.1605, 0.2906, 0.3312]], "relaxed_in": "r²SCAN+rVV10", "starting_structure": "a calculated one from the Open Quantum Materials Database"}, "values": {"band_gap_eV": 2.26, "gap_type": "indirect", "valence_top_at": "zone-boundary point k = (0.5, 0.5, −0.5)", "conduction_bottom_at": "Γ", "least_direct_gap_eV": 2.43, "least_direct_gap_at": "near k = (0.75, 0, 0.13)", "band_gap_with_spin_orbit_eV": 2.04, "least_direct_gap_with_spin_orbit_eV": 2.23}, "ground_state": {"method": "r²SCAN+rVV10", "program": "dft", "energy_above_hull_meV_per_atom": 22, "band_gap_eV": 1.57, "band_gap_with_spin_orbit_eV": 1.39, "magnetic_order": "none"}, "notes_on_the_results": {"notes": ["The remaining notes are on the crystal's structure and ground state.", "The crystal's relaxation moved far from the starting structure."]}, "run_times": {"this_property": ["HSE06 single point with band energies, 2 runs (6 atoms): 14 s (16 k-points, bands at 4 k-points) and 17 s (50 k-points, bands at 8 k-points) on 16 vCPUs.", "HSE06+SOC single point with band energies (6 atoms, 16 k-points, bands at 4 k-points): 2.1 min on 16 vCPUs (Intel Xeon).", "Together these used 42 vCPU-minutes."]}}